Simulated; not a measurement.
{"formula": "Ru2Ge3", "space_group": "P-4c2", "property": "the paramagnet's gap, local moments and mass enhancement, from its d electrons' repulsion", "method": {"name": "DFT+DMFT, starting from the crystal as relaxed in r²SCAN", "program": "w2dynamics 1.1.5; Quantum ESPRESSO 7.5; TRIQS 4.0.2", "settings": {"double_counting": "fixed", "bands": "pbesol", "kelvin": 600, "anion_u": true}, "run_in": "PBEsol+DMFT at 600 K with a fixed double counting", "by_quantity": ["band gap: PBEsol+DMFT at 600 K with a fixed double counting, paramagnetic"], "in_general": "Dynamical mean-field theory solves open d shells' density–density repulsion by quantum Monte Carlo, without magnetic order, spin–orbit coupling or correlations between atoms. It starts from DFT, with a fixed U lowering anions' p levels. U is from linear response (±0.5 eV), and J 70% of the atom's. Gaps are mostly within 1 eV of measurement (Fe₂O₃'s is nearly doubled), γ within about threefold. Some Mott insulators stay metallic. This calculation starts from PBEsol's bands. In our tests its gaps on r²SCAN's and PBEsol's bands differed by up to about 0.8 eV, either way. On r²SCAN's its γ was lower in 9 of 10 metals, typically by 15%, and so further below measurement in 8. On r²SCAN's bands over a third of the high-spin oxides of Mn, Fe and Co didn't settle, and so got no values. On PBEsol's, the fluoride MnF₂'s gap is 2 to 4 eV too narrow. Quantum ESPRESSO gives the bands and U. TRIQS gives the orbitals and lattice sums, and w2dynamics the Monte Carlo, which TRIQS repeats. Our own scripts run the loop, fit the self-energy, and derive gaps, masses and γ.", "caveats": ["A broad band may give none, though it holds many states. The gap is found from a self-energy that is continued from imaginary frequencies, so gaps that differ by under about 0.4 eV may differ only by noise.", "Hund's coupling, the double counting and the use of a U on anions were chosen here to suit measured gaps, masses and heat capacities, perhaps including this crystal's."]}, "values": {"paramagnet's_state_by_DMFT_(insulator_semimetal_bad_metal_damped_metal_or_Fermi_liquid)": "insulator", "paramagnet's_gap_by_DMFT_in_eV": 0.3, "magnetic_ions'_share_of_the_states_at_the_poorer_edge_of_the_gap_by_DMFT_taken_as_0_if_there_is_no_gap_or_a_wide_band_sets_it_in_%": 0, "mass_enhancement_by_DMFT": null, "electronic_heat_capacity_coefficient_γ_by_DMFT_per_formula_unit_in_mJ/(mol_K²)": null, "paramagnet's_largest_lasting_local_moment_along_one_axis_by_DMFT_in_μB": 0.1, "largest_instantaneous_local_moment_along_one_axis_by_DMFT_in_μB": 1.46}, "structure": {"cell": {"a": 5.736, "c": 9.278}, "sites": [["Ru", "2a", 0, 0, 0.25], ["Ru", "2d", 0.5, 0.5, 0], ["Ru", "4i", 0, 0.5, 0.1233], ["Ge", "4e", 0.3265, 0.3265, 0.25], ["Ge", "8j", 0.1517, 0.2823, 0.9143]], "relaxed_in": "r²SCAN", "starting_structure": "a calculated one from the Materials Project"}, "notes_on_the_results": {"notes": ["DFT+DMFT of the paramagnet at 600 K, by w2dynamics and TRIQS on Quantum ESPRESSO's PBEsol bands without spin. The d shells have U from linear response and J at 70% of the free atom's: 4.7 and 0.62 eV for Ru1; 4.8 and 0.62 eV for Ru2; 4.8 and 0.62 eV for Ru3. The double counting is fixed at the bands' own d counts, which holds the shells near those, in place of the density's feedback.", "The paramagnet is an insulator, with a gap of 0.3 eV, where the bands have a gap of 0.4 eV. A wide band with few states sets that gap. The main bodies of states begin 0.9 eV apart, and are 20% Ru1 d, 18% Ru2 d and 40% Ru3 d on the filled side and 12% Ru1 d, 20% Ru2 d and 32% Ru3 d on the empty one.", "Ru1's d shell holds 7.67 electrons with its share of the bonds (7.62 in the bands), and that number fluctuates by ±0.95. Electrons in each orbital (x and y lie about along the site's four shortest bonds): eg (dx²−y²) 1.39; eg (dz²) 1.53; t₂g 1.61; t₂g (dxy) 1.71; t₂g 1.42.", "Ru1's moment is 1.43 μB at any instant, as a root mean square along one axis, and 0.06 μB of that lasts rather than being screened. Its d states peak at about −2.3, −1.2 and +0.8 eV from the middle of the gap.", "Ru2's d shell holds 7.60 electrons with its share of the bonds (7.55 in the bands), and that number fluctuates by ±0.95. Electrons in each orbital (x lies along a, and z at right angles to a and b): dxz and dyz 1.51 × 2; dz² 1.51; dxy 1.66; dx²−y² 1.40.", "Ru2's moment is 1.46 μB at any instant, as a root mean square along one axis, and 0.00 μB of that lasts rather than being screened. Its d states peak at about −2.6, −1.1 and +0.6 eV from the middle of the gap.", "Ru3's d shell holds 7.63 electrons with its share of the bonds (7.59 in the bands), and that number fluctuates by ±0.94. Electrons in each orbital, lowest level first (x lies along a, and z at right angles to a and b): mixed 1.43; mixed 1.52; mixed 1.60; mixed 1.69; dx²−y² 1.40.", "Ru3's moment is 1.44 μB at any instant, as a root mean square along one axis, and 0.04 μB of that lasts rather than being screened. Its d states peak at about −2.5, −1.1 and +0.7 eV from the middle of the gap. Peaks that lie over 1 eV away are rough, and may merge. A broad band may give none, though it holds many states. The gap is found from a self-energy that is continued from imaginary frequencies, so gaps that differ by under about 0.4 eV may differ only by noise."]}, "run_times": {"this_calculation": ["Quantum ESPRESSO, DFPT@PBEsol linear-response Hubbard U with its ground state (20 atoms, 3 perturbed atoms, coarse k- and q-meshes): 31 min on 16 vCPUs (AMD EPYC)."]}}